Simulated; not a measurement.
{"formula": "CoMnRuO6", "space_group": "P4_2nm", "property": "orbital make-up of the electronic states", "method": {"name": "r²SCAN+U (U = 2.3 eV on Co and 1.7 eV on Mn), with Löwdin's projections of the states", "program": "our DFT code", "known_error": "In our tests on eleven compounds of Cr to Ni, VASP's U, which acts on other orbitals than our DFT code's, gave the d states 1 to 9 points more of the valence edge, in one made the lowest empty state another band's, and moved the d states' centre up by up to 0.4 eV and the anion's p down by up to 0.6 in the five where those were compared, while another choice of orbitals often changes a share by 10 to 60% of itself."}, "notes": ["Our DFT code projects the states on free atoms' orbitals, made orthogonal by Löwdin's method, and our own script averages over energy, so counts and shares are approximate.", "A shell's centre is the mean energy of the middle 80% of its filled states, over all its element's atoms, and its marks are the means around their 10% and 90% points. Its count includes its share of the bonds, so a formally empty shell has one too.", "What a shell has below the lowest energy that is counted, as in the 2s bands of N, O and F, is left out, so its count can be short.", "Energies are from the Fermi level, and states are counted down to −12 eV. A shell may have gaps between its marks, so its centre is a mean and needn't be a level. Weight in a distant band can pull a mark far out, and the centre too.", "The U lowers the filled states of the shell that it acts on and raises the empty ones, so these figures depend on its size.", "Densities of states are of both spins, and are converged to about 5%, except beside narrow peaks and in dips. Those at the Fermi level are averaged over about 0.1 eV, so beside a steep edge they take in its tail.", "The rest of the states lies in shells that aren't named, such as most elements' outer s, or in no orbital, as between the atoms. Most metals' empty p shells aren't projected on, so their neighbours' counts and shares take in part of that weight.", "The remaining notes are on the crystal's structure and ground state.", "r²SCAN+U can choose the wrong magnetic order, or give one to a crystal that really has none."], "caution": "The crystal's structure or ground state is in some doubt; see the notes after the results.", "structure": {"cell": {"a": 4.399, "c": 8.8}, "sites": [["Co", "2a", 0, 0, 0], ["Mn", "2a", 0, 0, 0.3343], ["Ru", "2a", 0, 0, 0.6661], ["O", "4c", 0.1942, 0.1942, 0.1665], ["O", "4c", 0.1961, 0.1961, 0.8364], ["O", "4c", 0.1977, 0.1977, 0.496]], "relaxed_in": "r²SCAN+U (U = 2.3 eV on Co and 1.7 eV on Mn)", "starting_structure": "a calculated one from the Alexandria database"}, "values": {"filled_shells": {"Co 3d": {"electrons_per_atom": 7.1, "centre_eV": -3.1, "lower_mark_eV": -6.1, "upper_mark_eV": -1.2}, "Mn 3d": {"electrons_per_atom": 4.8, "centre_eV": -4.85, "lower_mark_eV": -7.2, "upper_mark_eV": -2.0}, "Ru 4d": {"electrons_per_atom": 5.7, "centre_eV": -4.0, "lower_mark_eV": -7.4, "upper_mark_eV": -0.5}, "O 2p": {"electrons_per_atom": 4.9, "centre_eV": -4.27, "lower_mark_eV": -7.1, "upper_mark_eV": -1.4}}, "states_at_the_fermi_level_per_eV_per_atom": 0.13, "mean_states_per_eV_per_atom_in_ranges_from_the_fermi_level": {"−1.5 to 0 eV": 0.46, "−0.3 to 0 eV": 0.23, "0 to 0.3 eV": 0.33, "0 to 1.5 eV": 0.29}, "shares_at_the_fermi_level_percent": {"O 2p": 45, "Ru 4d": 41, "Co 3d": 7, "Mn 3d": 5, "the rest": 2}, "states_at_the_fermi_level_per_eV_per_atom_of_its_element": {"Co 3d": 0.079, "Mn 3d": 0.055, "Ru 4d": 0.48, "O 2p": 0.089}}, "ground_state": {"method": "r²SCAN+U", "program": "our DFT code", "energy_above_hull_meV_per_atom": 25, "magnetic_order": "ferrimagnetic"}, "notes_on_the_results": {"notes": ["Within 1.5 eV of the Fermi level the density of states, per eV and atom and averaged over about 0.1 eV, is highest (0.68) at −1.45 eV. Within 1.5 eV of the Fermi level it is lowest (0.10) at +1.20 eV.", "The remaining notes are on the crystal's structure and ground state.", "The electrons with a U may settle in several states, and this is the lowest that a search found in this cell.", "The crystal comes out as a metal with its U, which suits insulators: a U favours moments, and an order of charges or orbitals that would open a gap can be missed.", "The ground state leaves out spin–orbit coupling, which is strong on Ru, and can change or remove the moments, and with them the order and any gap."]}, "run_times": {"this_property": ["Our DFT code, r²SCAN+U single point with density of states (18 atoms, 256 k-points, 1,800-point k-mesh for the density of states, spin-polarised): 2.2 min on 16 vCPUs (AMD EPYC)."]}}